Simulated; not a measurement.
{"formula": "YScNi", "space_group": "P2_1/m", "property": "relaxed structure and formation energy", "method": {"name": "r²SCAN", "program": "dft", "known_error": "On alloys and other crystals with few anions or none in our tests, it missed measured formation enthalpies by 0.05 eV per atom and volumes by 1.5% on average. Its competing phases and elements may have used any of our builds. Put on one zero, their energies agreed within 0.13 meV per atom in nine of ten, but about one magnetic run in fifty ended in another state."}, "notes": ["A learned potential took the relaxation's first steps, and DFT finished it. No distortion of lower symmetry was looked for, except any that an order of spins or orbitals brings, so the crystal may be unstable against one.", "The hull is built from a list of measured and predicted phases of these elements, in the same method. Most of those were relaxed by a learned potential and then loosely by DFT, which in a few left the potential's cell as it was.", "In our tests the cohesive energies of 22 transition metals missed by 0.4 eV per atom on average, and a compound carries its elements' errors in proportion.", "The states at the Fermi level are averaged over about 0.1 eV.", "A label such as Y1 counts that element's sites, in the structure's order.", "The formation energy is relative to hcp Y (ferromagnetic in r²SCAN, unlike the real metal; the moments lower that metal by about 40 meV per Y atom), hcp Sc (ferromagnetic in r²SCAN, unlike the real metal; the moments lower that metal by about 40 meV per Sc atom) and ferromagnetic fcc Ni.", "Our list of phases has no other structure of this formula, so none was compared."], "values": {"formation_energy_eV_per_atom": -0.284, "energy_above_hull_meV_per_atom": 27, "cohesive_energy_eV_per_atom": 4.55, "band_gap_eV": 0.0, "states_at_fermi_level_per_eV_per_atom": 1.04, "unenhanced_sommerfeld_coefficient_mJ_per_K2_per_mol_of_atoms": 2.45, "density_g_per_cm3": 5.03, "volume_Å3_per_atom": 21.17, "magnetic_order": "none", "dimensions_of_bonding": 3, "is_polar": false, "nearest_neighbours_Å": {"Sc–Ni": 2.53, "Y–Ni": 2.58}, "neighbours": {"Y1": "5 Ni (1 at 2.58, 2 at 3.05 and 2 at 3.34 Å), 7 Sc at 3.23 to 3.40 Å and 3 Y (1 at 3.51, 1 at 3.54 and 1 at 3.63 Å)", "Y2": "5 Ni (1 at 2.71, 2 at 3.08 and 2 at 3.21 Å), 5 Sc (2 at 3.27, 1 at 3.31 and 2 at 3.37 Å) and 5 Y at 3.51 to 3.69 Å", "Y3": "5 Ni (1 at 2.72, 2 at 3.09 and 2 at 3.52 Å), 5 Sc (2 at 3.31, 2 at 3.35 and 1 at 3.53 Å) and 4 Y (2 at 3.50, 1 at 3.54 and 1 at 3.66 Å)", "Sc1": "4 Ni (1 at 2.54, 1 at 2.59 and 2 at 2.90 Å), 3 Sc (1 at 3.06 and 2 at 3.12 Å) and 5 Y (2 at 3.31, 2 at 3.39 and 1 at 3.53 Å) [distorted cuboctahedron]", "Sc2": "4 Ni (1 at 2.54, 1 at 2.65 and 2 at 2.81 Å), 2 Sc at 3.21 Å and 6 Y at 3.23 to 3.37 Å", "Sc3": "4 Ni (1 at 2.53, 1 at 2.77 and 2 at 2.83 Å), 1 Sc at 3.06 Å and 6 Y (2 at 3.27, 2 at 3.35 and 2 at 3.40 Å)", "Ni1": "4 Y (1 at 2.58, 1 at 2.72 and 2 at 3.52 Å) and 5 Sc (1 at 2.59, 2 at 2.83 and 2 at 2.90 Å)", "Ni2": "3 Sc (1 at 2.53, 1 at 2.54 and 1 at 2.65 Å) and 6 Y (2 at 3.05, 2 at 3.09 and 2 at 3.21 Å)", "Ni3": "4 Sc (1 at 2.54, 1 at 2.77 and 2 at 2.81 Å) and 5 Y (1 at 2.71, 2 at 3.08 and 2 at 3.34 Å)"}, "lowest_mixture_of_other_formulas": [{"formula": "ScNi", "space_group": "Pm-3m", "share_of_atoms": 0.667, "formation_energy_eV_per_atom": -0.466, "structure_is_from": "the Materials Project"}, {"formula": "Y", "share_of_atoms": 0.333}], "energy_above_that_mixture_meV_per_atom": 27}, "structure": {"cell": {"a": 6.738, "b": 4.665, "c": 12.127, "beta": 90.92}, "sites": [["Y", "2e", 0.0081, 0.25, 0.2848], ["Y", "2e", 0.5201, 0.25, 0.383], ["Y", "2e", 0.6162, 0.25, 0.0869], ["Sc", "2e", 0.0364, 0.25, 0.9171], ["Sc", "2e", 0.137, 0.25, 0.5508], ["Sc", "2e", 0.6476, 0.25, 0.7825], ["Ni", "2e", 0.2149, 0.25, 0.1078], ["Ni", "2e", 0.2739, 0.25, 0.757], ["Ni", "2e", 0.7613, 0.25, 0.564]], "relaxed_in": "r²SCAN", "before_relaxation": {"source": "a calculated one from the Alexandria database", "space_group": "P2_1/m", "cell": {"a": 6.801, "b": 4.626, "c": 12.241, "beta": 90.18}, "sites": [["Y", "2e", 0.0067, 0.25, 0.2844], ["Y", "2e", 0.5204, 0.25, 0.3813], ["Y", "2e", 0.6197, 0.25, 0.0859], ["Sc", "2e", 0.0352, 0.25, 0.9162], ["Sc", "2e", 0.1377, 0.25, 0.5479], ["Sc", "2e", 0.6497, 0.25, 0.7851], ["Ni", "2e", 0.2162, 0.25, 0.1039], ["Ni", "2e", 0.2764, 0.25, 0.7534], ["Ni", "2e", 0.7599, 0.25, 0.5661]]}}, "notes_on_the_results": {"notes": ["The relaxed crystal is itself among the listed phases, one from Alexandria.", "No lower state came from starting with parallel or opposed spins."]}, "run_times": {"relaxation_and_ground_state": ["The learned potential PET-OMat, first guess at the structure, which DFT may not use (18 atoms): 12 s on 4 vCPUs (AMD EPYC).", "r²SCAN single point, 21 runs (18 atoms): from 48 s (96 k-points, light settings) to 4.7 min (96 k-points, spin-polarised, light settings) on 4 vCPUs, summing to 35 min.", "r²SCAN relaxation (18 atoms, 96 k-points, 7 steps): 67 s on 4 vCPUs (AMD EPYC 9R45).", "r²SCAN single point with band energies (18 atoms, 126 k-points, bands at 184 k-points): 2.2 min on 4 vCPUs (Intel Xeon 6975P-C).", "Together these used 2.6 vCPU-hours."]}}